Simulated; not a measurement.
{"formula": "La4Sb2PN2", "space_group": "C2/m", "property": "optical response and colour of a metal", "method": {"name": "r²SCAN+rVV10", "program": "dft", "known_error": "In our tests on 21 metals, its reflectance near 633 nm missed the measured one by 4 percentage points in the median, but by 19 to 28 in copper, TiN and AuAl₂, and in an earlier test by 38 in VN."}, "notes": ["The spectrum is that of independent particles, without local fields or spin–orbit coupling. The free electrons' damping isn't calculated, but taken as 0.1 eV. The transitions between bands are smeared by 0.1 eV, and their lifetimes, which would smooth peaks and dips, are left out.", "A reflectance is a flat surface's at normal incidence, and the colour is that of its mirror reflection in daylight. They and ε are means over polarisations. The film is free-standing and has that mean ε, and the sunlight is AM1.5G. The sphere is far smaller than the wavelength, and a value for a range is a mean over photon energy. The dip is the lowest clear local minimum from 390 to 750 nm, and its place is only rough.", "r²SCAN+rVV10 misplaces the f levels of La, so the transitions from or to them are unreliable.", "The lowest plasmon is taken as the first energy at which ε₁ rises through zero with an ε₂ under 2, or under 5 if that zero is sharp. The strongest peak of energy loss can lie far higher. Over 8 eV ε₁ often grazes zero, so the plasmon can be many eV wide, and another zero could have counted. Its energy hasn't been tested against measurement."], "values": {"unscreened_plasma_energy_of_free_electrons_eV": 1.85, "least_unscreened_plasma_energy_over_polarisations_eV": 0.76, "polarisation_of_plasmon_and_onset": "in the direction in which the crystal conducts best", "lowest_plasmon_eV": 12.27, "interband_onset_eV": null, "reflectance_percent": {"450 nm": 31, "550 nm": 28, "633 nm": 25, "650 nm": 25}, "permittivity_at_633_nm": {"ε1": 7.6, "ε2": 3.8}, "dip_in_reflectance": {"wavelength_nm": 620, "reflectance_percent": 25}, "interband_ε2": {"0.5 eV": 3.9, "0.75 eV": 2.5, "1 eV": 3.4, "1.25 eV": 4.6, "1.5 eV": 4.3, "2 eV": 3.6, "3 eV": 8.4, "5 eV": 8.2}, "colour_CIELAB": {"L*": 59, "a*": -1, "b*": -6, "C*": 6}, "sunlight_absorbed_by_an_opaque_piece_percent": 70, "daylight_through_a_10_nm_film_percent": 59, "width_of_hyperbolic_range_eV": 0.56, "absorption_of_a_small_sphere_in_water_um2_per_um3": {"400 to 700 nm": 7.4, "700 to 1350 nm": 5.5}, "mean_interband_ε2_from_800_to_2500_nm": 3.6}, "structure": {"cell": {"a": 15.939, "b": 4.214, "c": 8.933, "beta": 118.41}, "sites": [["La", "4i", 0.2214, 0, 0.1365], ["La", "4i", 0.4796, 0, 0.2081], ["Sb", "4i", 0.0974, 0, 0.5567], ["P", "2a", 0, 0, 0], ["N", "4i", 0.3236, 0, 0.016]], "relaxed_in": "r²SCAN+rVV10", "starting_structure": "a calculated one from the Alexandria database"}, "ground_state": {"method": "r²SCAN+rVV10", "program": "dft", "energy_above_hull_meV_per_atom": 143, "magnetic_order": "none"}, "notes_on_the_results": {"notes": ["The free electrons' plasma energy is 1.85 eV (2.8 along b, 1.3 at 9° from c and 0.8 nearly perpendicular to the bc plane). The plasmon is given for light polarised in the direction in which the crystal conducts best. That polarisation's ε₁ first rises through zero at 0.95 eV, but with an ε₂ of 3.3 that is too damped to count as a plasmon. With such a loss a zero counts only if its width is under a fifth of its energy, and this one's width is 0.20 eV, which depends on the assumed damping. The lowest zero that is sharp, or has little loss, is the plasmon at 12.27 eV.", "Up to 8 eV, the mean ε₂ of the transitions between bands has local peaks of 4.6 at 1.7 eV and 11 at 3.9 eV. For light polarised in the direction in which the crystal conducts best, the ε₂ of the transitions between bands is already over 1 at 0.3 eV, the lowest energy that is looked at, so no onset is given. A clear window, in which it stays under 1 just above the plasmon, is looked for only where the plasmon lies under 5 eV.", "At 633 nm, depending on the polarisation, the reflectance runs from 19 to 29%, a contrast of 10 points.", "Between 0.5 and 5 eV, a small sphere of it in water absorbs with its most prominent peak at 0.87 eV, where its cross-section for each volume is 10 μm² per μm³ and ε is −2.9 + 3.3i for the polarisation that absorbs most. By 5 eV that cross-section has risen further, to 54. The sphere's plasmon needs ε₁ near −3.5 and a small ε₂.", "From 0.3 eV, the lowest energy that is looked at, to 0.86 eV the crystal is hyperbolic: ε₁ is negative for one polarisation and positive for another, and in both larger in size than ε₂. The loss matters least at 0.56 eV, where ε is −23 + 9.3i along b and 12 + 1.7i nearly perpendicular to the bc plane. Its upper end is set by the negative ε₁, and just beyond it ε is −2.9 + 3.3i along b."]}, "run_times": {"this_property": ["r²SCAN+rVV10 single point with independent-particle optics (9 atoms, 225 k-points, 165 bands, k·p interpolation between the k-points): 89 s on 16 vCPUs (AMD EPYC)."]}}